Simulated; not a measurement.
{"formula": "Ag8Sn3", "space_group": "C2/m", "property": "plasma frequency and Fermi velocity", "method": {"name": "r²SCAN", "program": "The DFT code and BoltzTraP2 26.3.1", "known_error": "In our tests on 28 metals, its plasma frequencies missed the measured ones by 13% in the median and were mostly too high, most of all in the magnets Fe and FeSn, at 1.7 and 2.6 times the measured."}, "notes": ["BoltzTraP2 interpolated the bands from 6401 irreducible k-points. The sums over the Fermi surface are at 300 K, without spin–orbit coupling. The plasma frequency is Drude's, unscreened. All electrons are taken to have one mean free path λ, which isn't calculated. Correlations that make electrons heavier are left out.", "The remaining notes are on the crystal's structure and ground state.", "r²SCAN puts grey tin, the reference for Sn, about 0.1 eV per atom too far below white tin, the metal (against the real difference in Mehl et al., arXiv:2010.07168). So a metal's formation energy can be about 0.1 eV too high for each Sn atom, as our fit to measured intermetallics also finds, with a wide scatter. That changes its energy above the hull only where elemental Sn is a competing phase."], "structure": {"cell": {"a": 9.368, "b": 4.238, "c": 10.916, "beta": 103.84}, "sites": [["Ag", "4i", 0.1775, 0, 0.2707], ["Ag", "4i", 0.2755, 0, 0.9112], ["Ag", "4i", 0.3637, 0, 0.5475], ["Ag", "4i", 0.4531, 0, 0.1809], ["Sn", "2a", 0, 0, 0], ["Sn", "4i", 0.0988, 0, 0.6433]], "relaxed_in": "r²SCAN", "starting_structure": "a calculated one from the Alexandria database"}, "values": {"plasma_frequency_eV": 6.0, "rms_fermi_velocity_1e5_m_per_s": 9.24, "resistivity_times_mean_free_path_1e-16_ohm_m2": 13.5, "lowest_plasma_frequency_eV": 4.8, "highest_plasma_frequency_eV": 6.71, "resistivity_times_mean_free_path_along_best_axis_1e-16_ohm_m2": 10.9, "resistivity_times_mean_free_path_along_worst_axis_1e-16_ohm_m2": 20.1}, "ground_state": {"method": "r²SCAN", "program": "dft", "energy_above_hull_meV_per_atom": 54, "magnetic_order": "none"}, "notes_on_the_results": {"notes": ["The plasma frequency is 6.71 eV at 19° from the normal to the ab plane, 6.31 along b and 4.80 at 19° from a, with a root mean square of 6.00. On their own k-mesh, these sums have 0.31 states per eV and atom at the Fermi level.", "The resistivity times λ is 10.9 × 10⁻¹⁶ Ω m² at 20° from the normal to the ab plane, 12.6 along b and 20.1 at 20° from a, with a harmonic mean of 13.5."]}, "run_times": {"this_property": ["r²SCAN single point with band energies, 18 runs (11 atoms, 240 k-points): from 14 s (bands at 112 k-points) to 41 s (bands at 800 k-points) on 16 vCPUs (AMD EPYC), summing to 8.6 min.", "BoltzTraP2, band interpolation and Boltzmann transport, 4 runs (11 atoms): from 12 s (6 bands, 112 irreducible k-points) to 42 s (7 bands, 2,240 irreducible k-points) on 4 vCPUs (AMD EPYC), summing to 83 s.", "BoltzTraP2, band interpolation and Boltzmann transport (11 atoms, 7 bands, 6,401 irreducible k-points): 2.0 min on 32 vCPUs (AMD EPYC).", "Together these used 3.4 vCPU-hours."]}}